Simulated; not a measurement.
{"formula": "U3Cu2Sb3", "space_group": "P6_3/mmc", "property": "Mössbauer parameters", "of": {"nucleus": "121Sb"}, "method": {"name": "r²SCAN", "program": "dft", "known_error": "In our tests its isomer shifts missed 16 measured ones by 0.5 mm/s on average, and its quadrupole couplings missed 83 measured ones of various elements, three of them Sb's, by 10% in the median."}, "notes": ["The parameters are for atoms at rest. Velocities are for the γ ray of 37.13 keV. The coupling is eQVzz, for the ground level's tabulated quadrupole moment Q of −543 mb (Stone, IAEA, INDC(NDS)-0833, 2021). A site's number counts its element's sites in the structure's order.", "The hyperfine field rests on the calculated magnetic order, leaves out its orbital and dipolar parts, and isn't given as a value. At Sb in Pd₂MnSb it was 15% too large (Phys. Rev. C 13, OSTI 7362589).", "The isomer shift is against InSb, from the density at the nucleus by a straight line that is fitted to the measured shifts of 16 sites. In our tests that line put InSb itself at +0.47 mm/s, and not at zero. How well it ranks similar crystals hasn't been tested.", "Spin–orbit coupling is left out, which can move the gradients at and beside U and Sb. In our tests it moved some heavy elements' by next to nothing, and Bi's in Bi₂Se₃ by over half.", "The gradients are those of the magnetic state, whose order, uneven filling of the orbitals or slight distortion can give a site a gradient or an asymmetry that the structure's symmetry forbids.", "The remaining notes are on the crystal's structure and ground state.", "A partly filled 5f shell has several states in r²SCAN, and a calculation can end in one that is up to 0.1 eV per atom above the lowest, with another gap and another ranking of the magnetic orders. In our tests, r²SCAN's volumes for metals with moments on uranium ran from 4% too small to 7% too large.", "DFT can miss strong correlation in the 5f bands of uranium, so the real states at the Fermi level may be quite different.", "r²SCAN can give a metal moments that are too large, or that the real one lacks, and can choose the wrong order."], "caution": "The crystal's structure or ground state is in some doubt; see the notes after the results.", "values": {"sites": {"Sb1": {"isomer_shift_mm_per_s": 1.36, "quadrupole_coupling_mm_per_s": 0.24, "Vzz_1e21_V_per_m2": -0.54, "asymmetry": 0.15, "Vzz_axis": "at 50° to its shortest bond (to U)", "contact_hyperfine_field_T": null}, "Sb2": {"isomer_shift_mm_per_s": 1.91, "quadrupole_coupling_mm_per_s": 4.22, "Vzz_1e21_V_per_m2": -9.62, "asymmetry": 0.06, "Vzz_axis": "along c", "contact_hyperfine_field_T": null}}, "mean_isomer_shift_mm_per_s": 1.73}, "structure": {"cell": {"a": 4.44, "c": 23.813}, "sites": [["U", "2c", "1/3", "2/3", 0.25], ["U", "4f", "1/3", "2/3", 0.0787], ["Cu", "4e", 0, 0, 0.1924], ["Sb", "2a", 0, 0, 0], ["Sb", "4f", "1/3", "2/3", 0.6604]], "relaxed_in": "r²SCAN", "starting_structure": "a calculated one from the Materials Project"}, "ground_state": {"method": "r²SCAN", "program": "dft", "energy_above_hull_meV_per_atom": 34, "magnetic_order": "ferromagnetic", "kind_of_order_is_decided_in_this_method": false}, "notes_on_the_results": {"notes": ["At Sb1 the calculation gives a contact hyperfine field of −24.9 T, counted as positive along the crystal's net spin moment.", "At Sb2 the calculation gives a contact hyperfine field of −17.3 T, counted as positive along the crystal's net spin moment.", "By Löwdin's projections, Sb1's valence shell holds 1.45 s and 3.72 p electrons, of which the p orbital along the axis of Vzz holds 1.25 electrons, and the two across it 1.24 each on average; Sb2's valence shell holds 1.46 s and 3.76 p electrons, of which the p orbital along the axis of Vzz holds 1.27 electrons, and the two across it 1.24 each on average. These counts move charge from anions to cations, so they compare only between sites with like neighbours, and to about 0.03 electron. In our tests an imbalance of under 0.2 electron followed the gradient poorly. In a few test crystals an s electron was worth about −19 mm/s of shift, and a p electron +1.", "The remaining notes are on the crystal's structure and ground state.", "The ground state's moments on uranium are the spins alone, without the orbital moments that spin–orbit coupling brings. The real moments on uranium, and their order, may be quite different, and in many such metals they vanish.", "The magnetic order is undecided, since the lowest states are too close to rank with confidence.", "A distortion to a lower symmetry strains the crystal by up to 0.6% and shifts atoms by up to 0.02 Å, which is averaged out in the structure that is given.", "Spin–orbit coupling takes the ground state's density of states at the Fermi level from 0.35 to 0.47 per eV per atom."]}, "run_times": {"this_property": ["r²SCAN single point with electric field gradients, 2 runs (32 atoms, spin-polarised): 12 min (80 k-points) and 20 min (144 k-points) on 16 vCPUs (AMD EPYC).", "r²SCAN single point (32 atoms, 140 k-points, spin-polarised): 18 min on 16 vCPUs (AMD EPYC).", "Together these used 13 vCPU-hours."]}}